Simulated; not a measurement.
{"formula": "La2NiPdO6", "space_group": "P2_1/c", "property": "relaxed structure and formation energy", "method": {"name": "r²SCAN+U (U = 2.4 eV on Ni)", "program": "dft", "known_error": "On oxides and halides with a U in our tests, it missed measured formation enthalpies by 0.03 eV per atom and volumes by 1% on average. Its competing phases and elements may have used any of our builds. Put on one zero, their energies agreed within 0.13 meV per atom in nine of ten, but about one magnetic run in fifty ended in another state."}, "notes": ["A learned potential took the relaxation's first steps, and DFT finished it. No distortion of lower symmetry was looked for, except any that an order of spins or orbitals brings, so the crystal may be unstable against one.", "The hull is built from a list of measured and predicted phases of these elements, in the same method. Most of those were relaxed by a learned potential and then loosely by DFT, which in a few left the potential's cell as it was.", "The energies of the metals with a U, and of O₂, F₂ and Cl₂, each have a shift that is fitted to measured formation enthalpies.", "A label such as O1 counts that element's sites, in the structure's order.", "Its gap is called direct or indirect in the zone of the magnetic cell, which is twice as large as the crystal's primitive cell and folds its bands.", "In our tests on oxides of divalent Mn or Ni, the gap in r²SCAN with a U was mostly too narrow, by up to 1.8 eV.", "r²SCAN+U can choose the wrong magnetic order, or give one to a crystal that really has none."], "values": {"formation_energy_eV_per_atom": -2.429, "energy_above_hull_meV_per_atom": 0, "band_gap_eV": 1.74, "gap_is_direct": true, "least_direct_gap_eV": 1.74, "density_g_per_cm3": 7.27, "volume_Å3_per_atom": 12.31, "magnetic_order": "antiferromagnetic", "kind_of_order_is_decided_in_this_method": true, "net_moment_μB_per_formula_unit": 0.0, "dimensions_of_bonding": 3, "is_polar": false, "nearest_neighbours_Å": {"Pd–O": 2.01, "Ni–O": 2.04, "La–O": 2.4}, "neighbours": {"La": "8 O at 2.40 to 2.78 Å [2 more O at 3.19 to 3.21 Å]", "Ni": "6 O (2 at 2.04 and 4 at 2.05 Å) [NiO₆ octahedron]", "Pd": "6 O (2 at 2.01 and 4 at 2.02 Å) [PdO₆ octahedron]", "O1": "1 Pd at 2.02 Å, 1 Ni at 2.05 Å (Pd–O–Ni 153°) and 3 La (1 at 2.43, 1 at 2.65 and 1 at 2.77 Å)", "O2": "1 Pd at 2.02 Å, 1 Ni at 2.05 Å (Pd–O–Ni 153°) and 3 La (1 at 2.43, 1 at 2.64 and 1 at 2.78 Å)", "O3": "1 Pd at 2.01 Å, 1 Ni at 2.04 Å (Pd–O–Ni 153°) and 2 La at 2.40 and 2.52 Å"}, "shortest_distances_of_other_pairs_Å": {"La–Ni": 3.23, "La–Pd": 3.23, "La–La": 3.88, "Ni–Pd": 3.94}, "lowest_mixture_of_other_formulas": [{"formula": "LaNiO3", "space_group": "R-3c", "share_of_atoms": 0.5, "formation_energy_eV_per_atom": -2.478, "structure_is_from": "the Materials Project"}, {"formula": "La2Pd2O7", "space_group": "Fd-3m", "share_of_atoms": 0.275, "formation_energy_eV_per_atom": -2.114, "structure_is_from": "Alexandria"}, {"formula": "La2Pd2O5", "space_group": "P4_2/m", "share_of_atoms": 0.225, "formation_energy_eV_per_atom": -2.483, "structure_is_from": "the Materials Project"}], "energy_above_that_mixture_meV_per_atom": -50}, "structure": {"cell": {"a": 5.564, "b": 5.619, "c": 9.641, "beta": 125.22}, "sites": [["La", "4e", 0.2403, 0.0441, 0.7495], ["Ni", "2a", 0, 0, 0], ["Pd", "2d", 0.5, 0, 0.5], ["O", "4e", 0.167, 0.2079, 0.4559], ["O", "4e", 0.2488, 0.7116, 0.4555], ["O", "4e", 0.3342, 0.0171, 0.2516]], "relaxed_in": "r²SCAN+U (U = 2.4 eV on Ni)", "before_relaxation": {"source": "a calculated one from the Alexandria database", "space_group": "P2_1/c", "cell": {"a": 5.583, "b": 5.733, "c": 9.697, "beta": 125.12}, "sites": [["La", "4e", 0.2368, 0.0539, 0.7493], ["Ni", "2a", 0, 0, 0], ["Pd", "2d", 0.5, 0, 0.5], ["O", "4e", 0.1569, 0.203, 0.4521], ["O", "4e", 0.2507, 0.7072, 0.451], ["O", "4e", 0.3426, 0.025, 0.2512]]}}, "notes_on_the_results": {"notes": ["Through its 8 O, La shares faces with 1 Ni and 1 Pd, edges with 4 La, 2 Ni and 2 Pd, and corners with 6 La, 1 Ni and 1 Pd. Through its 6 O, Ni shares faces with 2 La, edges with 4 La, and corners with 2 La and 6 Pd. Through its 6 O, Pd shares faces with 2 La, edges with 4 La, and corners with 2 La and 6 Ni.", "The formation energy is relative to double hcp La, Ni's fitted energy, fcc Pd (ferromagnetic in r²SCAN, unlike the real metal; the moments lower that metal by about 10 meV per Pd atom) and O₂'s fitted energy.", "Another structure of this formula, one from OQMD in space group R-3, lies 9 meV per atom above the crystal.", "The relaxed crystal is itself among the listed phases, one from Alexandria.", "Occupations of the d shells' natural orbitals, out of 1 for each spin, with U = 2.4 eV on Ni: Ni, majority 1.00 × 2, 0.99, 0.97 × 2 and minority 0.99 × 3, 0.16 × 2."]}, "run_times": {"relaxation_and_ground_state": ["The learned potential PET-OMat, first guess at the structure, which DFT may not use (20 atoms): 11 s on 4 vCPUs (AMD EPYC).", "r²SCAN+U single point, 6 runs (20 atoms): from 11 s (24 k-points, light settings) to 21 s (24 k-points, spin-polarised, light settings) on 4 vCPUs (AMD EPYC), summing to 99 s.", "r²SCAN+U single point, 9 runs (spin-polarised): from 12 s (40 atoms, 12 k-points, light settings) to 39 s (40 atoms, 80 k-points) on 16 vCPUs (AMD EPYC), summing to 2.7 min.", "r²SCAN+U relaxation, 2 runs (spin-polarised): 18 s (20 atoms, 36 k-points, 6 steps) and 30 s (40 atoms, 16 k-points, 5 steps) on 16 vCPUs (AMD EPYC).", "r²SCAN+U single point with band energies, 3 runs (40 atoms, 80 k-points, spin-polarised): from 52 s (bands at 17 k-points) to 77 s (bands at 62 k-points) on 16 vCPUs (AMD EPYC), summing to 3.2 min.", "Together these used 1.9 vCPU-hours."]}}